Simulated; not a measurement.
{"formula": "RhAs3", "space_group": "Im-3", "property": "the elastic constants, and the bulk, shear and Young's moduli", "method": {"name": "small strains, starting from the crystal as relaxed in r²SCAN+rVV10", "program": "our DFT code", "run_in": "r²SCAN+rVV10", "as_run": ["Our DFT code strained the relaxed crystal, in r²SCAN+rVV10."], "in_general": "The cell is strained slightly along each independent direction, its atoms are relaxed, and the elastic constants are read from the stresses, in the ground state's own method and magnetic order. The moduli are Hill's means for a dense polycrystal at 0 K. They say how a perfect crystal gives at first, and nothing of when it yields or breaks. Our DFT code, VASP or ABINIT gives the forces and stresses, and our own scripts fit the constants to them. Outside our DFT code they also relax the atoms, and they correct VASP's stress for its cutoff."}, "notes": ["Our DFT code strained the relaxed crystal, in r²SCAN+rVV10."], "values": {"bulk_modulus_in_GPa": 133, "shear_modulus_in_GPa": 85, "Young's_modulus_in_GPa": 210}, "structure": {"cell": {"a": 8.473}, "sites": [["Rh", "8c", 0.25, 0.25, 0.25], ["As", "24g", 0, 0.1457, 0.3483]], "relaxed_in": "r²SCAN+rVV10", "starting_structure": "a measured one from the Crystallography Open Database"}, "notes_on_the_results": {"notes": ["Elastic constants in GPa (atoms relaxed under strains of about 2%): C₁₁ = 256, C₁₂ = 71.3, C₄₄ = 80.6.", "A polycrystal, by Hill's mean: bulk modulus 133 GPa, shear modulus 85.0 GPa, Young's modulus 210 GPa, Poisson's ratio 0.24."]}, "run_times": {"this_calculation": ["Our DFT code, r²SCAN+rVV10 relaxation in a fixed cell for the elastic constants, 2 runs (16 atoms, 9×9×9 k-mesh): 2.6 min (4 steps) and 3.0 min (5 steps) on 16 vCPUs (AMD EPYC)."]}}